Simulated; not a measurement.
{"formula": "Li3MnAl2O6", "space_group": "P-1", "property": "refractive index and optical absorption", "method": {"name": "r²SCAN+U by independent particles, moved to HSE06's gap, without excitons, local fields, phonons or spin–orbit coupling", "program": "dft", "known_error": "We have no test on magnets, and in our tests on 54 other crystals with direct gaps over 1.2 eV, it missed the refractive index measured below the gap by 3% on average."}, "notes": ["In a magnet one shift for all transitions is crude, and those within an ion's own shell, which colour many such crystals, are missing.", "The onsets share the error of HSE06's gap. In our tests on 44 magnetic insulators of 3d metals, HSE06 missed the measured gap, mostly an edge of absorption, by 0.7 eV on average, and was usually too wide.", "Coordinates of k are in the reciprocal axes of the conventional cell.", "The remaining notes are on the crystal's structure and ground state.", "In our tests on oxides, the gap in r²SCAN with a U missed measured ones by 0.5 eV on average, and was about as often too wide as too narrow.", "r²SCAN+U can choose the wrong magnetic order, or give one to a crystal that really has none."], "caution": "The crystal's structure or ground state is in some doubt; see the notes after the results.", "values": {"refractive_index_at_long_wavelengths": 1.75, "electronic_permittivity": 3.06, "refractive_index_at_589_nm": 1.79, "refractive_index_at_589_nm_by_polarisation": {"at 35° from b": 1.72, "at 45° from c": 1.76, "at 51° from c": 1.87}, "birefringence_at_long_wavelengths": 0.131, "birefringence_at_589_nm": 0.147, "abbe_number": 28, "onset_of_direct_absorption_at_1_per_μm_eV": 3.7, "onset_above_band_gap_eV": 0.08, "onset_of_direct_absorption_at_10_per_μm_eV": 3.93, "direct_absorption_at_589_nm_per_μm": 0, "efficiency_of_an_ideal_solar_cell_0.5_μm_thick_by_direct_absorption_percent": 0.5}, "structure": {"cell": {"a": 5.219, "b": 5.837, "c": 7.722, "alpha": 89.78, "beta": 79.71, "gamma": 89.33}, "sites": [["Li", "2i", 0.0038, 0.1591, 0.2564], ["Li", "2i", 0.1626, 0.6658, 0.4182], ["Li", "2i", 0.3292, 0.8464, 0.0984], ["Mn", "2i", 0.4965, 0.3299, 0.2406], ["Al", "2i", 0.1598, 0.3237, 0.9181], ["Al", "2i", 0.3289, 0.1669, 0.5858], ["O", "2i", 0.0258, 0.1774, 0.7526], ["O", "2i", 0.1713, 0.638, 0.9221], ["O", "2i", 0.1995, 0.3209, 0.4167], ["O", "2i", 0.3197, 0.1819, 0.073], ["O", "2i", 0.3462, 0.8543, 0.5798], ["O", "2i", 0.4755, 0.3291, 0.7417]], "relaxed_in": "r²SCAN+U (U = 1.7 eV on Mn)", "starting_structure": "a calculated one from the Materials Project"}, "ground_state": {"method": "r²SCAN+U", "program": "dft", "energy_above_hull_meV_per_atom": 55, "magnetic_order": "ferromagnetic", "kind_of_order_is_decided_in_this_method": false}, "notes_on_the_results": {"notes": ["Every transition is moved up by 1.48 eV, which makes the least direct gap 3.68 eV, as in HSE06. The band gap in HSE06 is 3.62 eV, and without phonons nothing is absorbed between the two.", "The transition across r²SCAN+U's least direct gap, at a point near k = (0.15, −0.47, 0.23), is weak: its Kane energy 2|p|²/m is 0.05 eV, as a mean over polarisations. No transition at that point up to 3.0 eV higher has a mean Kane energy of 1 eV.", "Some polarisation reaches 1 per μm at 3.68 eV, and at 3.79 eV all of them do, a spread of 0.10 eV. The first polarisation lies at 23° from c and the last nearly perpendicular to the bc plane, 86° apart.", "Up to 11 eV, the mean ε₂, smoothed by 0.1 eV, has peaks of 1.2 at 4.0 eV and 2.2 at 8.1 eV.", "The remaining notes are on the crystal's structure and ground state.", "The magnetic order is undecided, since the lowest states are too close to rank with confidence.", "The gap depends on the order: in r²SCAN+U and on the same k-points, another state, with opposed spins and no net moment, has a gap that is 0.15 eV wider."]}, "run_times": {"this_property": ["HSE06 single point with band energies (24 atoms, 36 k-points, bands at 9 k-points, spin-polarised): 52 s on 16 vCPUs (Intel Xeon).", "r²SCAN+U single point with independent-particle optics (24 atoms, 192 k-points, 48-point k-mesh for the optics, 138 bands, k·p interpolation between the k-points, spin-polarised): 2.0 min on 16 vCPUs (Intel Xeon).", "r²SCAN+U single point with independent-particle optics (24 atoms, 192 k-points, 1 k-point for the optics, 42 empty bands, spin-polarised): 56 s on 16 vCPUs (Intel Xeon).", "Together these used 61 vCPU-minutes."]}}